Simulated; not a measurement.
{"formula": "Ta6VPt", "space_group": "Pm-3", "property": "surface energy and work function", "of": {"face": "(1 1 0)", "terminations": ["VPt, with 2 Ta at 0.91 Å beneath it as cut", "2 Ta, with 2 Ta at 0.91 Å and 2 Ta at 1.83 Å beneath it as cut"]}, "method": {"name": "r²SCAN on a slab", "program": "dft", "known_error": "In our r²SCAN tests on four faces of Fe and Ni, work functions were 0.25 to 1.0 eV too low, and Fe's mean surface energy matched measurement; other magnets' are untested."}, "notes": ["The slab was started in the crystal's magnetic order, and no other was tried at the face.", "The surface stress is rough: in our test on one face of a metal, it went from 0.8 to 1.9 N/m with the mesh and the thickness.", "The moments are sizes, for each element's outermost atoms, however deep those lie. Each is within a sphere whose radius is about 0.4 of its atom's shortest bond, so a change in that bond at the face changes the value by that alone.", "The cut breaks 26.5 Ta–Ta (2.57 to 3.16 Å), 15.9 Ta–Pt (2.89 Å) and 15.9 Ta–V (2.88 Å) bonds per nm², for the two new faces together.", "The slab's two sides differ, so its energy and stress are their means, and any pair of numbers is in the order of the terminations.", "The slab is bare and stoichiometric. A learned potential (PET-OMat) chose its cut and starting positions, from which r²SCAN relaxed it, with its middle held. A reconstruction may have been missed, and no other thickness was tried.", "The values leave out spin–orbit coupling.", "The remaining notes are on the crystal's structure and ground state.", "r²SCAN can give a metal moments that are too large, or that the real one lacks, and can choose the wrong order."], "caution": "Some of these results are doubtful; see the notes after them.", "values": {"mean_surface_energy_J_per_m2": 2.94, "work_function_eV": [4.15, 3.68], "mean_tensile_surface_stress_averaged_over_directions_N_per_m": 2.1, "outer_atoms_move_out_from_slab_middle_A": [{"Pt": -0.3, "V": -0.16}, {"Ta": -0.25}], "moment_within_spheres_of_topmost_atoms_μB": [{"V": 2.04}, {"V": 0.1}], "their_moment_within_spheres_in_the_crystal_μB": [{"V": 0.94}, {"V": 0.94}]}, "structure": {"cell": {"a": 5.163}, "sites": [["Ta", "6f", 0.2486, 0, 0.5], ["V", "1a", 0, 0, 0], ["Pt", "1b", 0.5, 0.5, 0.5]], "relaxed_in": "r²SCAN", "starting_structure": "a calculated one from the Alexandria database", "slab": {"atoms": 48, "thickness_A": 11.0, "surface_cell": {"a": 7.3, "b": 10.33, "gamma": 90.0}}}, "ground_state": {"method": "r²SCAN", "program": "dft", "energy_above_hull_meV_per_atom": 16, "magnetic_order": "antiferromagnetic", "kind_of_order_is_decided_in_this_method": false}, "notes_on_the_results": {"notes": ["Those differ slightly, which adds to the error of any difference between the runs, and can by itself fail a check.", "Another cut of this face, which the learned potential puts about as low or lower, wasn't calculated to the end or failed a check.", "The remaining notes are on the crystal's structure and ground state.", "The magnetic order is undecided, since the lowest states are too close to rank with confidence."]}, "run_times": {"this_property": ["The learned potential PET-OMat, first guess at the structure, which DFT may not use (16 atoms): 12 s on 4 vCPUs (Intel Xeon).", "The learned potential PET-OMat, screening and relaxations of candidate slabs, 3 runs (at most 96 atoms): from 43 s (1 face) to 2.1 min (7 faces) on 16 vCPUs, summing to 3.7 min.", "r²SCAN relaxation in a fixed cell, 6 runs (spin-polarised, cell with vacuum): from 96 s (16 atoms, 49 k-points, 6 steps) to 17 min (48 atoms, 20 k-points, 7 steps) on 16 vCPUs (Intel Xeon), summing to 60 min.", "r²SCAN single point, 10 runs (spin-polarised): from 1.7 min (16 atoms, 847 k-points) to 23 min (64 atoms, 40 k-points, cell with vacuum) on 16 vCPUs (Intel Xeon), summing to 82 min.", "r²SCAN relaxation in a fixed cell, 2 runs (48 atoms, 20 k-points, spin-polarised, cell with vacuum, 5 steps): 2.6 to 3.1 h each on 16 vCPUs (Intel Xeon).", "r²SCAN single point (48 atoms, 48 k-points, spin-polarised, cell with vacuum): 92 min on 16 vCPUs (Intel Xeon).", "Together these used 154 vCPU-hours.", "These runs were for 7 cuts of its faces together."]}}